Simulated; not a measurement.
{"formula": "CaNiPtSi2", "space_group": "I-4m2", "property": "optical response and colour of a metal", "method": {"name": "r²SCAN", "program": "dft", "known_error": "In our tests on 21 metals, its reflectance near 633 nm missed the measured one by 4 percentage points in the median, but by 19 to 28 in copper, TiN and AuAl₂, and in an earlier test by 38 in VN."}, "notes": ["The spectrum is that of independent particles, without local fields or spin–orbit coupling. The free electrons' damping isn't calculated, but taken as 0.1 eV. The transitions between bands are smeared by 0.1 eV, and their lifetimes, which would smooth peaks and dips, are left out.", "A reflectance is a flat surface's at normal incidence, and the colour is that of its mirror reflection in daylight. They and ε are means over polarisations. The film is free-standing and has that mean ε, and the sunlight is AM1.5G. The sphere is far smaller than the wavelength, and a value for a range is a mean over photon energy. The dip is the lowest clear local minimum from 390 to 750 nm, and its place is only rough.", "The lowest plasmon is taken as the first energy at which ε₁ rises through zero with an ε₂ under 2, or under 5 if that zero is sharp. The strongest peak of energy loss can lie far higher. Over 8 eV ε₁ often grazes zero, so the plasmon can be many eV wide, and another zero could have counted. Its energy hasn't been tested against measurement."], "structure": {"cell": {"a": 4.06, "c": 9.879}, "sites": [["Ca", "2a", 0, 0, 0], ["Ni", "2c", 0, 0.5, 0.25], ["Pt", "2d", 0, 0.5, 0.75], ["Si", "4e", 0, 0, 0.376]], "relaxed_in": "r²SCAN", "starting_structure": "a calculated one from the Alexandria database"}, "values": {"unscreened_plasma_energy_of_free_electrons_eV": 4.99, "least_unscreened_plasma_energy_over_polarisations_eV": 4.9, "polarisation_of_plasmon_and_onset": "none, as they are those of the mean ε", "lowest_plasmon_eV": 16.57, "interband_onset_eV": null, "reflectance_percent": {"450 nm": 37, "550 nm": 45, "633 nm": 57, "650 nm": 59}, "permittivity_at_633_nm": {"ε1": -4.9, "ε2": 8.6}, "dip_in_reflectance": {"wavelength_nm": 460, "reflectance_percent": 36}, "interband_ε2": {"0.5 eV": 68, "0.75 eV": 53, "1 eV": 32, "1.25 eV": 18, "1.5 eV": 13, "2 eV": 8.1, "3 eV": 11, "5 eV": 6.1}, "plasmonic_quality_−ε1/ε2_at_633_nm": 0.57, "colour_CIELAB": {"L*": 73, "a*": 6, "b*": 10, "C*": 12}, "sunlight_absorbed_by_an_opaque_piece_percent": 39, "daylight_through_a_10_nm_film_percent": 44, "width_of_hyperbolic_range_eV": 0.0, "absorption_of_a_small_sphere_in_water_um2_per_um3": {"400 to 700 nm": 25, "700 to 1350 nm": 6.0}, "mean_interband_ε2_from_800_to_2500_nm": 35}, "ground_state": {"method": "r²SCAN", "program": "dft", "energy_above_hull_meV_per_atom": 13, "magnetic_order": "none"}, "notes_on_the_results": {"notes": ["The free electrons' plasma energy is 4.99 eV (5.0 across c and 4.9 along c). The mean ε₁ first rises through zero at 2.48 eV, but with an ε₂ of 8.2 that is too damped to count as a plasmon. The lowest zero that is sharp, or has little loss, is the plasmon at 16.57 eV.", "Up to 8 eV, the mean ε₂ of the transitions between bands has a local peak of 11 at 3.0 eV. It is already over 1 at 0.3 eV, the lowest energy that is looked at, so no onset is given. A clear window, in which it stays under 1 just above the plasmon, is looked for only where the plasmon lies under 5 eV.", "At 633 nm, by axis, ε is −3.4 + 9.8i across c and −7.9 + 6.1i along c. Depending on the polarisation, it reflects 51% across c and 68% along c, a contrast of 18 points by the unrounded values.", "Between 0.5 and 5 eV, a small sphere of it in water absorbs with its most prominent peak at 2.14 eV, where its cross-section for each volume is 29 μm² per μm³ and ε is −3.8 + 5.0i for the polarisation that absorbs most. By 5 eV that cross-section has risen further, to 56. The sphere's plasmon needs ε₁ near −3.5 and a small ε₂.", "From 6.38 eV to 7.08 eV, ε₁ is negative for one polarisation and positive for another, and that is the widest of several such stretches. But to count as hyperbolic it has to be larger in size than ε₂ in both, and no such range is 0.05 eV wide. Within that stretch it comes nearest at 6.92 eV, where ε is 0.51 + 6.0i across c and −0.40 + 5.7i along c."]}, "run_times": {"this_property": ["r²SCAN single point with independent-particle optics (5 atoms, 864 k-points, 69 bands, k·p interpolation between the k-points): 51 s on 4 vCPUs (AMD EPYC)."]}}